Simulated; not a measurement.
{"formula": "Li3Pd2Sn", "space_group": "Fddd", "property": "orbital make-up of the electronic states", "method": {"name": "r²SCAN, with Löwdin's projections of the states", "program": "our DFT code", "known_error": "In our tests on 61 crystals, our DFT code and VASP agreed within 0.05 eV on a centre and 1 point on a share nine times in ten, but another choice of orbitals often changes a share by 10 to 60% of itself, and typically moves a centre by 0.1 eV, or by 0.3 for an early metal's d and 0.7 for a metal's p."}, "notes": ["Our DFT code projects the states on free atoms' orbitals, made orthogonal by Löwdin's method, and our own script averages over energy, so counts and shares are approximate.", "A shell's centre is the mean energy of the middle 80% of its filled states, over all its element's atoms, and its marks are the means around their 10% and 90% points. Its count includes its share of the bonds, so a formally empty shell has one too.", "Energies are from the Fermi level, and states are counted down to −12 eV, or −17 for Sn 5s and Sn 5p. A shell may have gaps between its marks, so its centre is a mean and needn't be a level. Weight in a distant band can pull a mark far out, and the centre too.", "Densities of states are of both spins, and are converged to about 5%, except beside narrow peaks and in dips. Those at the Fermi level are averaged over about 0.1 eV, so beside a steep edge they take in its tail.", "These states are calculated without spin–orbit coupling, which would split Sn 5p.", "The remaining notes are on the crystal's structure and ground state.", "The crystal's relaxation began in space group C2/c with 12 atoms in the primitive cell, and ended within 0.03 Å of the higher symmetry of space group Fddd."], "caution": "Some of these results are doubtful; see the notes after them.", "values": {"filled_shells": {"Pd 4d": {"electrons_per_atom": 9.5, "centre_eV": -3.04, "lower_mark_eV": -4.3, "upper_mark_eV": -1.9}, "Sn 5s": {"electrons_per_atom": 1.4, "centre_eV": -8.02, "lower_mark_eV": -8.9, "upper_mark_eV": -2.8}, "Sn 5p": {"electrons_per_atom": 3.3, "centre_eV": -2.98, "lower_mark_eV": -4.9, "upper_mark_eV": -0.6}}, "states_at_the_fermi_level_per_eV_per_atom": 0.25, "mean_states_per_eV_per_atom_in_ranges_from_the_fermi_level": {"−1.5 to 0 eV": 0.29, "−0.3 to 0 eV": 0.21, "0 to 0.3 eV": 0.27, "0 to 1.5 eV": 0.28}, "shares_at_the_fermi_level_percent": {"Sn 5p": 26, "Pd 4d": 25, "Sn 5s": 5, "the rest": 44}, "states_at_the_fermi_level_per_eV_per_atom_of_its_element": {"Pd 4d": 0.18, "Sn 5s": 0.076, "Sn 5p": 0.4}}, "structure": {"origin_choice": 2, "cell": {"a": 5.619, "b": 7.74, "c": 16.845}, "sites": [["Li", "8a", 0.125, 0.125, 0.125], ["Li", "16g", 0.125, 0.125, 0.2914], ["Pd", "16g", 0.125, 0.125, 0.4548], ["Sn", "8b", 0.125, 0.125, 0.625]], "relaxed_in": "r²SCAN", "starting_structure": "a calculated one from the Alexandria database"}, "ground_state": {"method": "r²SCAN", "program": "our DFT code", "energy_above_hull_meV_per_atom": 3, "magnetic_order": "none"}, "notes_on_the_results": {"notes": ["Within 1.5 eV of the Fermi level the density of states, per eV and atom and averaged over about 0.1 eV, is highest (0.35) at −0.75 eV. Within 1.5 eV of the Fermi level it is lowest (0.21) at −0.20 eV.", "The rest of the states lies in shells that aren't named, such as most elements' outer s, or in no orbital, as between the atoms. At the Fermi level it is so large that the named shells are a poor description. Most metals' empty p shells aren't projected on, so their neighbours' counts and shares take in part of that weight."]}, "run_times": {"this_property": ["Our DFT code, r²SCAN single point with density of states (12 atoms, 320 k-points, 1,800-point k-mesh for the density of states): 72 s on 16 vCPUs (Intel Xeon)."]}}